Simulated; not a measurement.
{"property": "core-level binding energies and their shifts (XPS)", "surface": "GaN(0001), with OH on three in four of the top Ga atoms and H₂O on the rest", "species": "MoF6 (molybdenum hexafluoride), after a reaction on the surface. It has become F6MoO (with O from the slab, bonded to the surface's Ga). Within the slab 1 Ga–O and 3 O–H bonds opened and 3 O–H bonds formed.", "structure_from": "r²SCAN+rVV10 in our DFT code relaxed it, after a search with a learned potential. That search was for the whole adsorbate and met this product on the way, so other products may lie lower, and the barrier to it wasn't calculated. In that functional it lies at -2.23 eV from the clean slab and the free adsorbate.", "series": ["Core levels of the products of the adsorption of compounds of Mo on GaN(0001), with OH on three in four of the top Ga atoms and H₂O on the rest, changing the ligands", "Core levels of the products of the adsorption of the compounds MF6 on GaN(0001), with OH on three in four of the top Ga atoms and H₂O on the rest, changing the central atom M", "Core levels of the products of the adsorption of MoF6 on hydroxylated (0001) faces of semiconductors, changing the compound"], "slab": "The slab was cut from the bulk crystal, with 4 bilayers, and H on three in four of the back's N atoms, which fills its bands. The lowest 2 bilayers and those H are held. The top's arrangement is the lowest in DFT of several that annealing with the learned potential PET-MAD-S proposed. Here its cell has 48 N, 48 Ga, 24 H, 12 O, Mo and 6 F in all, on 1.05 nm², which makes 0.95 of the added species per nm². The slab is undoped, so the field of the crystal's spontaneous polarisation isn't screened by carriers. The clean face is metastable, as a rearranged form of a slab of 132 atoms lies about 0.3 eV lower in r²SCAN+rVV10.", "definition": "A binding energy is the energy that takes one electron out of that atom's core shell, with the other electrons relaxed and the nuclei held, as in the main line of an X-ray photoelectron spectrum (XPS). It counts from the clean face's vacuum level, with the substrate's own lines held where they are on the clean face, as spectra are aligned in practice. A measured spectrum counts from the sample's Fermi level, and so lies several eV lower, so it's the distances between the lines here, the substrate's included, that compare with one. A shift is this line less the other, so that a positive one is a higher binding energy. Its initial-state part is the change in the depth of the shell's Kohn–Sham level without a hole, and its final-state part is the rest, which is negative where the hole is better screened. Satellites, multiplets and vibrations are left out.", "method": "Plane-wave PAW DFT in VASP 6.6.1, in r²SCAN, HSE06 and PBEsol, all on that one structure, with a cutoff of 450 eV, real-space projectors, Gaussian smearing of 0.05 eV, a shifted 2×2 mesh, and the Coulomb kernel cut off across the vacuum. The PAW files are N_GW, Ga_d, H, O, Mo_sv and F. Each energy is the difference of two self-consistent total energies, with and without the hole (ΔSCF). The hole is spherical and has no spin, and the rest of the core is frozen. The runs have no spin. The electron leaves the slab. Our own classical correction turns the thin slab, with a hole in every cell, into a thick solid with one hole. It treats the hole as a charge in a layered dielectric (after Komsa and Pasquarello, Phys. Rev. Lett. 110, 095505, 2013), whose permittivity is the slab's own answer to a field in r²SCAN. With a hole the bands' fillings are held, with few or no empty bands, so VASP's warnings of too few bands and of their order are expected. The energy is minimised until a step gains under 3 meV, or for at most 16 steps (twice, if those still gain over 30), in PBEsol from the ground state's orbitals, and then in each other functional from the last one's. That aims at the state which grows out of the ground state, though where the hole pulls an empty level down, electrons can drift into it. HSE06 took one point of that mesh, plus r²SCAN's change from there to the whole mesh. Charges are Bader's, from critic2, and count the hole's own. They're only a rough guide to a shift, since a hole makes its atom's basin swell, and the border between two atoms of one element moves easily. So a species' gain of Bader electrons overstates what the hole draws from the slab, most of all where its atom is bonded to the surface. A bond here is a distance within about 0.4 Å of the sum of two covalent radii.", "scale": "", "known_errors": "Our lab check was on OH, water and small molecules on oxides, half of them on TiO₂. r²SCAN missed 14 measured shifts between two lines of one element in one sample by 0.30 eV on average, or 11% of their mean size (HSE06 by 0.31 eV and PBEsol by 0.29 eV), and by 1.1 at most, and had the right sign in 14 of the 14 of 0.2 eV or more. It missed 4 distances between lines of unlike elements by 0.34 eV on average, or 0.16% (HSE06 by 0.26 eV and PBEsol by 0.53 eV), and by 0.5 at most. That met our own marks. It had no case like this one, with such a species on this sort of substrate, so these values' errors may be larger. A transition metal's own line in a compound is less sure: r²SCAN missed 6 measured shifts of Ti, Cr, Fe and Co between gases by 0.45 eV on average, or 18% (HSE06 by 0.30 eV). The scale of Mo and Ga is set in a metallic crystal, and carries over to other materials less well. On such scales r²SCAN's binding energies of gases were off from measurements by -0.1 to +0.1 eV for Sn, -1.2 to -0.3 eV for Ti, -1.1 to -0.3 eV for Cr, +0.3 to +0.4 eV for Fe and +0.2 to +0.9 eV for Co (at most 0.3%), and no other element was tested. A distance between such a line and another element's has that error too, and shifts between like compounds should be surer. On the molecules by which we chose the PAW files, r²SCAN's shifts differed on average from those of all-electron PySCF, whose whole core relaxes, by 0.17 eV for Mo (3%; 4 molecules; 0.04 eV in the final-state part alone), 0.03 eV for F (3%; 8 molecules; 0.01 eV in the final-state part alone), 0.04 eV for Ga (2%; 4 molecules; 0.29 eV in the final-state part alone), 0.03 eV for O (2%; 8 molecules; 0.05 eV in the final-state part alone) and 0.04 eV for N (1%; 8 molecules; 0.02 eV in the final-state part alone). In tests on a few insulators and semiconductors, a line moved by 0.03 eV on average and 0.16 at most with the holes twice as far apart, at the same coverage (21 holes, in PBEsol); by 0.03 eV on average and 0.10 at most with a thicker slab (9 holes, in PBEsol); by 0.01 eV on average and 0.08 at most with a finer k-mesh (15 holes, in PBEsol); by 0.03 eV on average and 0.13 at most with a cutoff of 600 eV and exact projectors (9 holes, in r²SCAN). Between our thin slabs of one compound, the distance of the substrate's own lines from each other varies by up to about 0.4 eV (0.7 in SrTiO₃). No shift of a surface species from a free molecule was checked against measurements, and such a one also has the error of the face's vacuum level. The lines are for this coverage, and include the field of the species in the other cells. In three PBEsol tests outside metals, a quarter of the coverage moved a line by 0.14 to 0.37 eV, or 14 to 27% of the species' change to the vacuum level. A line also depends on its structure: bonds 0.02 Å shorter moved one molecule's Hf 4f by 0.22 eV.", "substrate": {"about": "Its own lines are of a hole on one atom near the clean slab's middle, which is only 6 Å under its outermost atoms, moved by their initial-state shifts to the mean of that element's atoms there.", "doubt": "This polar slab has a field of its own, which tilted the inner levels by about 0.12 eV a bilayer in a PBEsol test of one ending. That lowers the top's lines against the substrate's own by roughly 0.2 eV, which isn't taken out, and can be most of a shift.", "binding_energy_eV": {"Ga 2p3/2": {"r²SCAN": 1122.23, "HSE06": 1122.35, "PBEsol": 1122.02}, "N 1s": {"r²SCAN": 402.21, "HSE06": 402.36, "PBEsol": 402.37}}, "standard_deviation_of_those_atoms'_levels_in_r²SCAN_eV": {"Ga": 0.08, "N": 0.02}, "electronic_permittivity_in_the_slab's_middle_in_r²SCAN": 5.4, "change_of_the_vacuum_level_from_the_clean_face's_in_r²SCAN_eV": 0.89}, "lines": [{"line": "Mo 3d5/2", "atom": "Mo1", "which_is": "Mo in F6Mo, bonded to 6 F, and to O of the surface", "atoms_like_it_with_itself": 1, "bond_lengths_ang": {"F": [1.84, 1.89, 1.91, 1.99, 2.15, 2.16], "surface O": [1.67]}, "height_over_the_clean_face's_outermost_heavy_atom_ang": 1.7, "rerun": "So r²SCAN and HSE06 were run again from r²SCAN's own ground state, which stops sooner, with less of that transfer, and those are the values here. Where a transfer is real, the first value may be the better one. PBEsol's correction for the images takes the new dipole too. At first r²SCAN gave 239.00 eV.", "doubt": "Its energy was slow to settle, probably as electrons drifted into a level that the hole pulls down. So every functional's value may include some or all of that transfer, and a measured line may be split, or lie higher. The functionals differ by over 1 eV, which is far more than usual.", "binding_energy_eV": {"r²SCAN": 239.31, "HSE06": 240.3, "PBEsol": 238.62}, "shifts": [{"from": "free MoF6's Mo bonded to 6 F", "eV": {"r²SCAN": -4.36, "HSE06": -4.53, "PBEsol": -4.29}, "initial-state_part_in_r²SCAN_eV": -2.41, "final-state_part_in_r²SCAN_eV": -1.95}], "in_r²SCAN": {"bader_charge_without_and_with_the_hole_e": [3.02, 2.74], "species'_gain_of_bader_electrons_with_the_hole": 0.65, "correction_for_the_hole's_images_already_included_eV": 3.38}}, {"line": "F 1s", "atom": "F2", "which_is": "F in F6Mo, bonded to Mo, and to Ga of the surface", "atoms_like_it_with_itself": 2, "bond_lengths_ang": {"Mo": [2.16], "surface Ga": [2.0]}, "height_over_the_clean_face's_outermost_heavy_atom_ang": -0.2, "binding_energy_eV": {"r²SCAN": 689.97, "HSE06": 689.96, "PBEsol": 689.88}, "shifts": [{"from": "free MoF6's F bonded to Mo", "eV": {"r²SCAN": -3.17, "HSE06": -3.25, "PBEsol": -3.22}, "initial-state_part_in_r²SCAN_eV": -1.87, "final-state_part_in_r²SCAN_eV": -1.3}], "in_r²SCAN": {"bader_charge_without_and_with_the_hole_e": [-0.75, -0.05], "species'_gain_of_bader_electrons_with_the_hole": 0.19, "correction_for_the_hole's_images_already_included_eV": 3.28}}, {"line": "F 1s", "atom": "F3", "which_is": "F in F6Mo, bonded to Mo", "atoms_like_it_with_itself": 4, "bond_lengths_ang": {"Mo": [1.89]}, "hydrogen_bonds": ["accepted from O, 1.91 Å from the H"], "height_over_the_clean_face's_outermost_heavy_atom_ang": 2.0, "binding_energy_eV": {"r²SCAN": 689.86, "HSE06": 689.88, "PBEsol": 689.82}, "shifts": [{"from": "free MoF6's F bonded to Mo", "eV": {"r²SCAN": -3.28, "HSE06": -3.33, "PBEsol": -3.27}, "initial-state_part_in_r²SCAN_eV": -2.11, "final-state_part_in_r²SCAN_eV": -1.17}], "in_r²SCAN": {"bader_charge_without_and_with_the_hole_e": [-0.61, 0.03], "species'_gain_of_bader_electrons_with_the_hole": 0.24, "range_of_the_like_atoms'_initial-state_shifts_from_this_one_eV": [-0.12, 0.19], "correction_for_the_hole's_images_already_included_eV": 3.58}}, {"line": "Ga 2p3/2", "atom": "Ga4", "which_is": "surface Ga bonded to 3 N, and to 2 F of the species", "atoms_like_it_with_itself": 1, "bond_lengths_ang": {"N": [1.94, 1.96, 1.97], "species F": [2.0, 2.02]}, "height_over_the_clean_face's_outermost_heavy_atom_ang": -1.8, "binding_energy_eV": {"r²SCAN": 1122.7, "HSE06": 1122.86, "PBEsol": 1122.43}, "shifts": [{"from": "the substrate's own line", "eV": {"r²SCAN": 0.47, "HSE06": 0.51, "PBEsol": 0.4}, "initial-state_part_in_r²SCAN_eV": 0.04, "final-state_part_in_r²SCAN_eV": 0.43}], "in_r²SCAN": {"bader_charge_without_and_with_the_hole_e": [1.78, 2.12], "correction_for_the_hole's_images_already_included_eV": 3.05}}, {"line": "O 1s", "atom": "O5", "which_is": "surface O bonded to Mo of the species", "atoms_like_it_with_itself": 1, "bond_lengths_ang": {"species Mo": [1.67]}, "hydrogen_bonds": ["accepted from O, 1.83 Å from the H"], "height_over_the_clean_face's_outermost_heavy_atom_ang": 1.6, "doubt": "Its energy was slow to settle, probably as electrons drifted into a level that the hole pulls down. So every functional's value may include some or all of that transfer, and a measured line may be split, or lie higher. ", "binding_energy_eV": {"r²SCAN": 536.97, "HSE06": 537.18, "PBEsol": 536.91}, "in_r²SCAN": {"bader_charge_without_and_with_the_hole_e": [-0.74, -0.49], "correction_for_the_hole's_images_already_included_eV": 3.54}}, {"line": "O 1s", "atom": "O6", "which_is": "surface O bonded to 2 H and Ga", "atoms_like_it_with_itself": 2, "bond_lengths_ang": {"H": [1.0, 1.02], "Ga": [1.92]}, "hydrogen_bonds": ["donated to O, 1.68 Å from the H", "donated to O, 1.55 Å from the H"], "height_over_the_clean_face's_outermost_heavy_atom_ang": 0.0, "binding_energy_eV": {"r²SCAN": 537.83, "HSE06": 537.86, "PBEsol": 537.69}, "in_r²SCAN": {"bader_charge_without_and_with_the_hole_e": [-1.34, -0.84], "correction_for_the_hole's_images_already_included_eV": 3.17}}, {"line": "O 1s", "atom": "O7", "which_is": "surface O bonded to H and Ga", "atoms_like_it_with_itself": 1, "bond_lengths_ang": {"H": [0.97], "Ga": [1.84]}, "hydrogen_bonds": ["accepted from O, 1.67 Å from the H", "donated to F, 1.74 Å from the H", "accepted from O, 2.10 Å from the H"], "height_over_the_clean_face's_outermost_heavy_atom_ang": -0.1, "binding_energy_eV": {"r²SCAN": 536.14, "HSE06": 536.13, "PBEsol": 536.14}, "in_r²SCAN": {"bader_charge_without_and_with_the_hole_e": [-1.32, -0.8], "correction_for_the_hole's_images_already_included_eV": 3.2}}], "agreement_of_the_functionals": {"shifts_whose_sign_they_agree_on": 4, "shifts_whose_sign_they_disagree_on": 0, "their_mean_span": "0.12 eV, or 4% of the shifts' mean size"}, "clean_face's_top_atoms'_binding_energies_in_r²SCAN_eV": ["O bonded to 2 H and Ga, 0.0 Å deep: 538.25", "Ga bonded to O and 3 N, 1.8 Å deep: 1122.17", "O bonded to H and Ga, 0.0 Å deep: 536.27"], "structure": {"about": "In Å, with z along the outward normal. The atoms with lines are numbered, and the rest of the species and the slab's nearest atoms follow.", "cell_ang": [[11.006, 0.0, 0.0], [-5.503, 9.531, 0.0], [0.0, 0.0, 25.0]], "atoms": ["Mo1 0.00 0.00 0.00", "F2 -1.04 0.49 -1.82", "F3 -1.38 1.23 0.40", "Ga4 0.11 0.27 -3.44", "O5 -0.93 -1.39 -0.01", "O6 5.82 -3.08 -1.69", "O7 3.30 2.21 -1.72", "F 0.89 -0.68 -1.84", "F 1.73 -0.72 0.35", "F 0.20 0.24 1.81", "F 0.95 1.61 -0.68", "H 2.61 1.91 -1.11", "H 6.71 -2.66 -1.46", "H 5.79 -4.08 -1.48", "H 4.89 2.66 -1.46", "H 2.81 -1.03 -0.96", "H 5.81 -6.30 -1.10", "H 8.57 -1.53 -1.06", "Ga 2.91 1.94 -3.50", "H -2.53 1.80 -1.02", "Ga 5.64 -2.88 -3.59", "N -0.81 -1.31 -4.09", "N -0.76 1.90 -4.09", "N 1.97 0.35 -4.09", "H 3.12 4.26 -1.34", "O 5.54 -5.60 -1.70", "O 5.68 3.23 -1.70", "O 7.85 -1.45 -1.69", "O 3.46 -1.17 -1.67", "Ga -2.60 1.93 -3.45", "Ga 2.91 -1.24 -3.50", "O -3.01 2.31 -1.68", "O 0.16 -3.32 -1.68", "H 6.36 -0.29 -1.37", "H -0.66 -3.85 -1.46"]}, "run_times": ["the ground state of a slab in VASP, in PBEsol and then r²SCAN, with its answer to a field (139 atoms): 1,213 s on 16 vCPUs (Intel Xeon).", "the ground state of a slab in VASP, in PBEsol and then r²SCAN and then HSE06 (139 atoms): 3,726 s on 16 vCPUs (Intel Xeon).", "a core hole of a slab in VASP, in PBEsol and then r²SCAN, 7 runs (139 atoms): 745 to 1,071 s each on 16 vCPUs (AMD EPYC, Intel Xeon).", "a core hole of a slab in VASP, in PBEsol and then r²SCAN and then HSE06, 7 runs (139 atoms): 2,396 to 4,991 s each on 16 vCPUs (AMD EPYC, Intel Xeon).", "a core hole of a slab in VASP, in r²SCAN (139 atoms): 1,026 s on 16 vCPUs (AMD EPYC).", "a core hole of a slab in VASP, in r²SCAN and then HSE06 (139 atoms): 4,237 s on 16 vCPUs (AMD EPYC)."]}